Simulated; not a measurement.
{"formula": "ZrOS", "space_group": "P2_13", "property": "infrared spectrum", "method": {"name": "r²SCAN, from the harmonic vibrations at Γ and the Born charges", "program": "dft", "known_error": "In our tests of r²SCAN on 200 measured infrared and Raman lines of 41 crystals, half of the frequencies were within 1.6% and nine in ten within 7%, soft ones worst, but no intensity was compared with a measurement."}, "notes": ["By symmetry, the optical modes are 3A + 3E, seen in Raman spectra alone; and 8T, seen in both Raman and infrared spectra.", "Only a few kinds of bond are examined in naming a mode's motion, so it may also stretch others.", "The lines are at their harmonic, transverse frequencies. Stability away from Γ wasn't calculated. Intensities are areas, averaged over directions and for a mole of the formula as it's written. A relative one has the largest as 100, and is null where symmetry forbids the line. Only the main shares of the kinetic energy are given.", "The remaining notes are on the crystal's structure and ground state.", "The gap in r²SCAN is typically 20 to 30% too narrow, by our tests."], "structure": {"cell": {"a": 5.723}, "sites": [["Zr", "4a", 0.3213, 0.3213, 0.3213], ["O", "4a", 0.905, 0.905, 0.905], ["S", "4a", 0.5821, 0.5821, 0.5821]], "relaxed_in": "r²SCAN", "starting_structure": "a measured one from the Crystallography Open Database"}, "values": {"infrared_active_lines": 8, "strongest_line_cm-1": 503, "its_intensity_km_per_mol": 1669, "total_intensity_km_per_mol": 3185, "highest_polar_longitudinal_frequency_cm-1": 626, "lines": [{"frequency_cm-1": 142, "symmetry": "E", "relative_intensity": null, "raman_active": true, "kinetic_energy": "Zr 92%"}, {"frequency_cm-1": 164, "symmetry": "A", "relative_intensity": null, "raman_active": true, "kinetic_energy": "Zr 86%"}, {"frequency_cm-1": 177, "symmetry": "T", "relative_intensity": 5, "raman_active": true, "kinetic_energy": "Zr 92%"}, {"frequency_cm-1": 217, "symmetry": "T", "relative_intensity": 6, "raman_active": true, "kinetic_energy": "O 45%, S 41%"}, {"frequency_cm-1": 247, "symmetry": "T", "relative_intensity": 14, "raman_active": true, "kinetic_energy": "S 85%"}, {"frequency_cm-1": 248, "symmetry": "E", "relative_intensity": null, "raman_active": true, "kinetic_energy": "S 95%"}, {"frequency_cm-1": 255, "symmetry": "A", "relative_intensity": null, "raman_active": true, "kinetic_energy": "O 52%, S 35%"}, {"frequency_cm-1": 273, "symmetry": "T", "relative_intensity": 45, "raman_active": true, "kinetic_energy": "Zr 53%, S 43%"}, {"frequency_cm-1": 293, "symmetry": "T", "relative_intensity": 10, "raman_active": true, "kinetic_energy": "S 50%, Zr 47%"}, {"frequency_cm-1": 311, "symmetry": "A", "relative_intensity": null, "raman_active": true, "kinetic_energy": "S 54%, O 44%"}, {"frequency_cm-1": 362, "symmetry": "T", "relative_intensity": 0, "raman_active": true, "kinetic_energy": "O 46%, S 40%"}, {"frequency_cm-1": 494, "symmetry": "E", "relative_intensity": null, "raman_active": true, "kinetic_energy": "O 91%", "motion": "stretches Zr–O"}, {"frequency_cm-1": 503, "symmetry": "T", "relative_intensity": 100, "raman_active": true, "kinetic_energy": "O 91%", "motion": "stretches Zr–O"}, {"frequency_cm-1": 579, "symmetry": "T", "relative_intensity": 11, "raman_active": true, "kinetic_energy": "O 91%", "motion": "stretches Zr–O"}]}, "ground_state": {"method": "r²SCAN", "program": "dft", "energy_above_hull_meV_per_atom": 0, "magnetic_order": "none"}, "notes_on_the_results": {"notes": ["The Born charges, as means over directions and each element's atoms, are 5.20 for Zr, −3.05 for O and −2.14 for S. A line's dipole needn't follow from the mean Born charges, since their principal values run from −3.77 to −1.63 for O. A flat surface's strongest phonon polariton, at which the permittivity is −1, lies at 614 cm⁻¹.", "The remaining notes are on the crystal's structure and ground state.", "An estimate puts this formula's other structure higher. It rests on a stored DFT result in the DFT code's r²SCAN+rVV10, shifted by a fit to the scale of the DFT code's r²SCAN. Only the shift depends on a structure that a learned potential relaxed."]}, "run_times": {"this_property": ["r²SCAN DFPT Γ-point phonons, permittivity and Born charges with their ground state (12 atoms, 54 k-points, further k-points of its own for the field's response): 15 s on 16 vCPUs (AMD EPYC)."]}}